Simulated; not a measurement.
{"formula": "MgTiO3", "space_group": "R-3", "property": "how the gap and the moments change with volume and pressure", "method": {"name": "a calculation under pressure, starting from the crystal as relaxed in r²SCAN", "program": "our DFT code", "run_in": "r²SCAN", "as_run": ["Our DFT code calculated the response to pressure, in r²SCAN."], "in_general": "The crystal is held at 2% less and more volume, or 1% if its gap is narrow, with its shape and atoms relaxed, in the ground state's own method and magnetic order. The gap is that method's own, and not a hybrid's. No slope counts where the two sides differ widely, as when another band edge or spin state takes over. Our DFT code or VASP gives each cell's forces, stress, moments and levels. Our DFT code relaxes the atoms, and our own scripts do so for VASP, whose stress they correct for its cutoff. They also choose the cells and take differences."}, "values": {"gap's_slope_with_the_logarithm_of_the_volume_in_eV": -1.83, "gap's_slope_with_pressure_in_meV_per_GPa": 10.4, "least_direct_gap's_slope_with_the_logarithm_of_the_volume_in_eV": -1.93, "growth_of_the_moments_for_1%_more_volume_in_%": null, "bulk_modulus_under_hydrostatic_pressure_in_GPa": 177}, "structure": {"cell": {"a": 5.054, "c": 13.879}, "sites": [["Mg", "6c", 0, 0, 0.1454], ["Ti", "6c", 0, 0, 0.356], ["O", "18f", 0.0177, 0.3717, 0.92]], "relaxed_in": "r²SCAN", "starting_structure": "a measured one from the Crystallography Open Database"}, "notes_on_the_results": {"notes": ["Our DFT code calculated the response to pressure, in r²SCAN.", "Under pressure: with 2% less and more volume (steps of 0.02 in ln V), and the shape and atoms relaxed, the pressure changes by +3.70 and −3.39 GPa, which is a bulk modulus of 177 GPa. Each 1% of volume changes a by 0.28% and c by 0.44%.", "The r²SCAN gap changes by +37 meV when squeezed and by −36 meV when stretched, so dE/d ln V is −1.83 eV and dE/dP is 10.4 meV per GPa.", "The least direct gap changes by +39 meV when squeezed and by −38 meV when stretched, so its dE/d ln V is −1.93 eV and its dE/dP is 10.9 meV per GPa."]}, "run_times": {"this_calculation": ["Our DFT code, r²SCAN relaxation in a fixed cell, 5 runs (10 atoms, 432 k-points): from 5 s (1 step) to 41 s (6 steps) on 16 vCPUs (Intel Xeon), summing to 80 s.", "Our DFT code, r²SCAN single point with band energies, 3 runs (10 atoms, 98 k-points): from 5 s (bands at 45 k-points) to 5 s (bands at 41 k-points) on 4 vCPUs (Intel Xeon), summing to 15 s.", "Together these used 22 vCPU-minutes."]}}